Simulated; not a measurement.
{"formula": "PdV2Te6", "space_group": "C2/m", "property": "plasma frequency and Fermi velocity", "method": {"name": "r²SCAN+rVV10", "program": "The DFT code and BoltzTraP2 26.3.1", "known_error": "In our tests on 28 metals, its plasma frequencies missed the measured ones by 13% in the median and were mostly too high, most of all in the magnets Fe and FeSn, at 1.7 and 2.6 times the measured."}, "notes": ["BoltzTraP2 interpolated the bands from 1009 irreducible k-points. The sums over the Fermi surface are at 300 K, without spin–orbit coupling. The plasma frequency is Drude's, unscreened. All electrons are taken to have one mean free path λ, which isn't calculated. Correlations that make electrons heavier are left out.", "These are the figures of the magnetic order that is given, and can change much with that order.", "The remaining notes are on the crystal's structure and ground state.", "r²SCAN+rVV10 can give a metal moments that are too large, or that the real one lacks, and can choose the wrong order."], "values": {"plasma_frequency_eV": 1.95, "rms_fermi_velocity_1e5_m_per_s": 2.47, "resistivity_times_mean_free_path_1e-16_ohm_m2": 36.0, "lowest_plasma_frequency_eV": 1.61, "highest_plasma_frequency_eV": 2.41, "resistivity_times_mean_free_path_along_best_axis_1e-16_ohm_m2": 23.2, "resistivity_times_mean_free_path_along_worst_axis_1e-16_ohm_m2": 55.2}, "structure": {"cell": {"a": 13.954, "b": 3.832, "c": 8.969, "beta": 102.98}, "sites": [["Pd", "2a", 0, 0, 0], ["V", "4i", 0.3142, 0, 0.6375], ["Te", "4i", 0.0416, 0, 0.3099], ["Te", "4i", 0.3204, 0, 0.3452], ["Te", "4i", 0.361, 0, 0.9504]], "relaxed_in": "r²SCAN+rVV10", "starting_structure": "a calculated one from the Alexandria database"}, "ground_state": {"method": "r²SCAN+rVV10", "program": "dft", "energy_above_hull_meV_per_atom": 70, "magnetic_order": "antiferromagnetic"}, "notes_on_the_results": {"notes": ["The plasma frequency is 2.41 eV along b, 1.74 at 6° from a and 1.61 at 6° from the normal to the ab plane, with a root mean square of 1.95. On their own k-mesh, these sums have 0.62 states per eV and atom at the Fermi level.", "The resistivity times λ is 23.2 × 10⁻¹⁶ Ω m² along b, 45.4 at 5° from the normal to the bc plane and 55.2 at 5° from c, with a harmonic mean of 36.0."]}, "run_times": {"this_property": ["r²SCAN+rVV10 single point with band energies, 9 runs (18 atoms, 216 k-points, spin-polarised): from 79 s (bands at 48 k-points) to 3.4 min (bands at 320 k-points) on 16 vCPUs (AMD EPYC), summing to 20 min.", "BoltzTraP2, band interpolation and Boltzmann transport, 4 runs (18 atoms, 26 bands): from 2 s (48 irreducible k-points) to 6 s (1,009 irreducible k-points) on 4 vCPUs (AMD EPYC), summing to 13 s.", "Together these used 5.5 vCPU-hours."]}}